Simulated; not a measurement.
{"formula": "ZnIn2CrCl6", "space_group": "Cm", "property": "relaxed structure and formation energy", "method": {"name": "r²SCAN+U+rVV10 (U = 1 eV on Cr)", "program": "dft", "known_error": "On oxides and halides with a U in our tests, it missed measured formation enthalpies by 0.03 eV per atom and volumes by 2% on average. Its competing phases and elements may have used any of our builds. Put on one zero, their energies agreed within 0.13 meV per atom in nine of ten, but about one magnetic run in fifty ended in another state."}, "notes": ["A learned potential took the relaxation's first steps, and DFT finished it. No distortion of lower symmetry was looked for, except any that an order of spins or orbitals brings, so the crystal may be unstable against one.", "The hull is built from a list of measured and predicted phases of these elements, in the same method. Most of those were relaxed by a learned potential and then loosely by DFT, which in a few left the potential's cell as it was.", "The energies of the metals with a U, and of O₂, F₂ and Cl₂, each have a shift that is fitted to measured formation enthalpies.", "A label such as In1 counts that element's sites, in the structure's order.", "The formation energy is relative to hcp Zn, fcc In, Cr's fitted energy and Cl₂'s fitted energy.", "Our list of phases has no other structure of this formula, so none was compared.", "Its gap is called direct or indirect in the zone of the magnetic cell, which is twice as large as the crystal's primitive cell and folds its bands.", "In our tests on five chlorides and bromides, the gap in r²SCAN with a U was up to 1.5 eV too narrow.", "r²SCAN+U+rVV10 can choose the wrong magnetic order, or give one to a crystal that really has none."], "caution": "Some of these results are doubtful; see the notes after them.", "structure": {"cell": {"a": 11.753, "b": 6.917, "c": 8.178, "beta": 127.94}, "sites": [["Zn", "2a", 0, 0, 0], ["In", "2a", 0.2035, 0, 0.6515], ["In", "2a", 0.7519, 0, 0.1602], ["Cr", "2a", 0.4782, 0, 0.3641], ["Cl", "2a", 0.197, 0, 1.0163], ["Cl", "2a", 0.7749, 0, 0.7218], ["Cl", "4b", 0.0437, 0.2609, 0.2131], ["Cl", "4b", 0.4451, 0.248, 0.5265]], "relaxed_in": "r²SCAN+U+rVV10 (U = 1 eV on Cr)", "before_relaxation": {"source": "a calculated one from the Alexandria database", "space_group": "Cm", "cell": {"a": 12.184, "b": 6.969, "c": 8.624, "beta": 126.18}, "sites": [["Zn", "2a", 0, 0, 0], ["In", "2a", 0.1812, 0, 0.6286], ["In", "2a", 0.7494, 0, 0.145], ["Cr", "2a", 0.4692, 0, 0.3294], ["Cl", "2a", 0.1857, 0, 0.9987], ["Cl", "2a", 0.785, 0, 0.75], ["Cl", "4b", 0.0487, 0.263, 0.2098], ["Cl", "4b", 0.4365, 0.2405, 0.4859]]}}, "values": {"formation_energy_eV_per_atom": -1.153, "energy_above_hull_meV_per_atom": 38, "band_gap_eV": 1.71, "gap_is_direct": false, "least_direct_gap_eV": 1.73, "density_g_per_cm3": 3.55, "volume_Å3_per_atom": 26.22, "magnetic_order": "antiferromagnetic", "kind_of_order_is_decided_in_this_method": true, "net_moment_μB_per_formula_unit": 0.0, "dimensions_of_bonding": 3, "is_polar": true, "nearest_neighbours_Å": {"Zn–Cl": 2.19, "Cr–Cl": 2.34, "In–Cl": 2.97}, "neighbours": {"Zn": "4 Cl (1 at 2.19, 1 at 2.24 and 2 at 2.34 Å) [ZnCl₄ tetrahedron, angles 101 to 127°]", "In1": "7 Cl at 3.03 to 3.52 Å [2 more Cl at 3.95 Å]", "In2": "4 Cl (2 at 2.97 and 2 at 3.20 Å) [InCl₄, all to one side, with angles of 62, 72, 75 and 110°; 4 more Cl at 3.58 to 3.66 Å]", "Cr": "6 Cl at 2.34 to 2.86 Å [CrCl₆ octahedron, uneven bonds, angles 85 to 94°]", "Cl1": "1 Zn at 2.24 Å, 1 Cr at 2.73 Å and 1 In at 3.03 Å", "Cl2": "1 Zn at 2.19 Å, 1 Cr at 2.86 Å (Zn–Cl–Cr 179°) and 2 In at 3.52 Å", "Cl3": "1 Zn at 2.34 Å, 1 Cr at 2.45 Å (Zn–Cl–Cr 155°) and 2 In at 3.20 and 3.37 Å", "Cl4": "1 Cr at 2.34 Å and 2 In at 2.97 and 3.08 Å"}, "shortest_distances_of_other_pairs_Å": {"Zn–In": 3.86}, "lowest_mixture_of_other_formulas": [{"formula": "In7Cl9", "space_group": "Pa-3", "share_of_atoms": 0.356, "formation_energy_eV_per_atom": -1.074, "structure_is_from": "the Materials Project"}, {"formula": "CrCl2", "space_group": "Pnnm", "share_of_atoms": 0.3, "formation_energy_eV_per_atom": -1.346, "structure_is_from": "the Materials Project"}, {"formula": "ZnCl2", "space_group": "P4_2/nmc", "share_of_atoms": 0.3, "formation_energy_eV_per_atom": -1.349, "structure_is_from": "the Materials Project"}, {"formula": "In", "share_of_atoms": 0.044}], "energy_above_that_mixture_meV_per_atom": 38}, "notes_on_the_results": {"notes": ["Through its 4 Cl, Zn shares an edge with 1 In, and corners with 5 In and 4 Cr. Through its 7 Cl, In1 shares faces with 2 Cr, edges with 1 Zn and 1 In, and corners with 3 Zn, 4 In and 1 Cr. Through its 4 Cl, In2 shares edges with 1 In and 1 Cr, and corners with 2 Zn, 2 In (In–Cl–In 117°) and 2 Cr. Through its 6 Cl, Cr shares faces with 2 In, an edge with 1 In, and corners with 4 Zn and 3 In.", "Occupations of the d shells' natural orbitals, out of 1 for each spin, with U = 1 eV on Cr: Cr, majority 0.99 × 3, 0.97, 0.28 and minority 0.17, 0.08, 0.06, 0.04 × 2.", "The electrons with a U may settle in several states, and this is the lowest that a search found in this cell."]}, "run_times": {"relaxation_and_ground_state": ["The learned potential PET-OMat, first guess at the structure, which DFT may not use (10 atoms): 6 s on 4 vCPUs (AMD EPYC).", "r²SCAN+U+rVV10 single point, 9 runs (spin-polarised): from 17 s (10 atoms, 3×3×3 k-mesh, light settings) to 48 s (10 atoms, 36 k-points, light settings) on 4 vCPUs (Intel Xeon), summing to 4.4 min.", "r²SCAN+U+rVV10 single point, 10 runs (spin-polarised, light settings): from 5 s (10 atoms, 72 k-points) to 24 s (20 atoms, 36 k-points) on 16 vCPUs, summing to 2.4 min.", "r²SCAN+U+rVV10 search for the lowest filling of the orbitals, 2 runs (spin-polarised, light settings): 32 s (10 atoms, 16 k-points) and 50 s (20 atoms, 9 k-points) on 4 vCPUs (Intel Xeon).", "r²SCAN+U+rVV10 relaxation, 5 runs (spin-polarised): from 15 s (10 atoms, 45 k-points, 2 steps) to 43 s (20 atoms, 98 k-points, 2 steps) on 16 vCPUs (Intel Xeon), summing to 2.6 min.", "r²SCAN+U+rVV10 single point with band energies, 2 runs (20 atoms, 98 k-points, spin-polarised): 27 s (bands at 40 k-points) and 79 s (bands at 56 k-points) on 16 vCPUs.", "Together these used 2.2 vCPU-hours."]}}